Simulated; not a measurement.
{"formula": "EuPSe3", "space_group": "P2_1/c", "property": "orbital make-up of the electronic states", "method": {"name": "r²SCAN+rVV10, with Löwdin's projections of the states", "program": "our DFT code", "known_error": "In our tests on 61 crystals, our DFT code and VASP agreed within 0.05 eV on a centre and 1 point on a share nine times in ten, but another choice of orbitals often changes a share by 10 to 60% of itself, and typically moves a centre by 0.1 eV, or by 0.3 for an early metal's d and 0.7 for a metal's p."}, "notes": ["Our DFT code projects the states on free atoms' orbitals, made orthogonal by Löwdin's method, and our own script averages over energy, so counts and shares are approximate.", "A shell's centre is the mean energy of the middle 80% of its filled states, over all its element's atoms, and its marks are the means around their 10% and 90% points. Its count includes its share of the bonds, so a formally empty shell has one too.", "Energies are from the valence-band top, and states are counted down to −12 eV, or −17 for Eu 5d, P 3p and Se 4p. A shell may have gaps between its marks, so its centre is a mean and needn't be a level. Weight in a distant band can pull a mark far out, and the centre too.", "The shares of the highest filled and the lowest empty state are means over any states that are degenerate with them. Those within 0.3 eV can differ, since a flatter band nearby can outweigh that state.", "The rest of the states lies in shells that aren't named, such as most elements' outer s, or in no orbital, as between the atoms. Most metals' empty p shells aren't projected on, so their neighbours' counts and shares take in part of that weight.", "The d shell of Eu is wide enough to take in part of the neighbours' states, so its weight in the filled states can be too high.", "These states are calculated without spin–orbit coupling, which would split Eu 4f and Se 4p.", "The remaining notes are on the crystal's structure and ground state.", "r²SCAN can make the volume of a compound of divalent Eu 5% too small.", "r²SCAN puts europium's filled 4f states too high, so the real gap may be much wider than r²SCAN's.", "r²SCAN+rVV10 can choose the wrong magnetic order, or give one to a crystal that really has none."], "caution": "The crystal's structure or ground state is in some doubt; see the notes after the results.", "values": {"filled_shells": {"Eu 5d": {"electrons_per_atom": 1.3, "centre_eV": null, "lower_mark_eV": null, "upper_mark_eV": -2.5}, "Eu 4f": {"electrons_per_atom": 6.9, "centre_eV": -0.08, "lower_mark_eV": -0.1, "upper_mark_eV": 0.0}, "P 3p": {"electrons_per_atom": 3.0, "centre_eV": null, "lower_mark_eV": null, "upper_mark_eV": -4.4}, "Se 4p": {"electrons_per_atom": 4.4, "centre_eV": -3.87, "lower_mark_eV": -7.0, "upper_mark_eV": -2.4}}, "shares_within_0.3_eV_of_the_valence_band_top_percent": {"Eu 4f": 98, "Se 4p": 1, "the rest": 1}, "shares_within_0.3_eV_of_the_conduction_band_bottom_percent": {"Se 4p": 43, "Eu 5d": 13, "P 3p": 8, "Eu 4f": 4, "the rest": 31}, "shares_of_the_highest_filled_state_percent": {"Eu 4f": 96, "Se 4p": 3, "Eu 5d": 1}, "shares_of_the_lowest_empty_state_percent": {"Se 4p": 40, "Eu 5d": 15, "Eu 4f": 9, "P 3p": 7, "the rest": 29}, "other_spins_edge_below_the_valence_band_top_eV": 1.96, "other_spins_edge_above_the_conduction_band_bottom_eV": 0.05, "top_and_bottom_have_opposite_spins": false}, "structure": {"cell": {"a": 6.888, "b": 7.744, "c": 11.709, "beta": 124.41}, "sites": [["Eu", "4e", 0.2101, 0.1127, 0.2509], ["P", "4e", 0.1273, 0.6057, 0.0642], ["Se", "4e", 0.1036, 0.1928, 0.9438], ["Se", "4e", 0.2824, 0.6973, 0.9546], ["Se", "4e", 0.378, 0.0075, 0.7679]], "relaxed_in": "r²SCAN+rVV10", "starting_structure": "a measured one from the Crystallography Open Database"}, "ground_state": {"method": "r²SCAN+rVV10", "program": "our DFT code", "energy_above_hull_meV_per_atom": 0, "magnetic_order": "ferromagnetic", "kind_of_order_is_decided_in_this_method": false}, "notes_on_the_results": {"notes": ["Part of Eu 5d lies far down, among the s bands, which pull its lower mark down to −14.6 eV, and can pull its centre too, which comes out at −5.31 eV, so neither is given as a value.", "Part of P 3p lies far down, among the s bands, which pull its lower mark down to −14.6 eV, and can pull its centre too, which comes out at −7.98 eV, so neither is given as a value.", "The remaining notes are on the crystal's structure and ground state.", "The magnetic order is undecided, since the lowest states are too close to rank with confidence."]}, "run_times": {"this_property": ["Our DFT code, r²SCAN+rVV10 single point with density of states (20 atoms, 60 k-points, 336-point k-mesh for the density of states, spin-polarised): 2.7 min on 16 vCPUs (AMD EPYC)."]}}